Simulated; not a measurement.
{"material": "amorphous Hf₀.₇Al₀.₃O₁.₈₅ on AlGaAs₂", "family": "amorphous insulators on silicon, germanium and other cubic channels", "design": {"channel": "AlGaAs2", "host": "Hf", "guest": "Al", "share": 0.3, "nitrogen": 0}, "what": "one periodic stack of amorphous Hf₀.₇Al₀.₃O₁.₈₅ and AlGaAs₂(001), with two interfaces", "formula": "Al38Ga24Hf33As40O99", "method": "A stack is periodic, with two abrupt interfaces on AlGaAs₂(001), and has no native oxide, interlayer, hydrogen or fixed charge. Both of the channel's faces end in Al and Ga. The insulator has just enough extra anions to take the electrons of the faces' cut bonds. The channel is an unstrained, ordered cell of eight atoms, and not a random alloy. The insulator was melted and quenched between the faces by the learned potential PET-MAD, with every mass set to 25 u, under restraints that keep the channel whole, its back bonds free of anions, the anions apart and the film unpolarised. Then r²SCAN relaxed it for up to about eight steps at one k-point, with the channel's inner planes held, and lined up the two sides by the potentials at their atoms. The insulator's edges are medians over 6 cells of the glass alone, which PET-MAD quenched and r²SCAN relaxed. They are from PBE0 with 1/ε∞ of exact exchange, in one snapshot of PET-MAD's zero-point and 300 K vibrations. The channel's edges are HSE06's at r²SCAN's lattice, with the valence edge raised as spin–orbit coupling raises r²SCAN's. The code is our DFT code, but for the channel's lattice and spin–orbit shift and the glass's ε∞, which are VASP's.", "check_against_measurements": {"summary": "This method failed its check, against internal photoemission from one group on 12 channels and photoemission from seven groups on silicon. Between channels, a change in the insulator's conduction edge over the channel's valence edge was 0.68 eV off (root mean square), where 0.5 was allowed and predicting no change gives 0.70. A change of insulator was 0.69 eV off for electrons, against 0.64, and 0.87 for holes, against 0.92. Without silica, both were about twice as far off as predicting no change. Against internal photoemission, the conduction edges of insulators other than silica lay 0.5 eV too low on silicon, on average, and 0.5 eV too high on germanium. Barriers for holes were 0.7 eV too high on average, and Al₂O₃'s and HfO₂'s on silicon 0.9 to 2.3 eV too high. Nine of the alloy channels weren't compared, SiGe among them. The channel's gap, which the barrier for electrons subtracts, is unchecked, as are the density, the permittivity and the bonds.", "properties": {}}, "caveats": ["The potential feels no long-range field, and it sets where the ions near the interface end up, and so the interface's dipole. Melting eight pairs again in r²SCAN moved their mean barriers by up to 0.7 eV, and the standard errors leave that out.", "A stack has a gap if r²SCAN gives it over 0.3 eV at its one k-point. The others are averaged in, and the mean is unsound if they are the majority.", "By our own rule, a cell is partly crystallised if its cations' strongest Bragg peak is over half a perfect crystal's. Glassy ones have 0.15 to 0.4 of it, and some lie between.", "The hybrid's gaps of these glasses can miss those of real films by about 2 eV either way. Silica's is 9.9 eV against a measured 8.9 (Afanas'ev and Stesmans, 2000)."], "this_stack": {"electron_barrier_ev": 1.243, "hole_barrier_ev": 3.399, "r2scan_gap_at_one_k_point_ev": 1.957}, "mean_of_all_stacks": {"electron_barrier_ev": 1.351, "hole_barrier_ev": 3.29, "percent_with_a_gap": 100.0}, "partly_crystallised": false, "strongest_bragg_peak_of_the_cations": 0.294, "mean_atom_of_the_channel_faces": {"bonds_to_insulator_anions": 2.062, "bonds_to_insulator_cations": 0.125, "bonds_along_the_face": 0.0, "share_with_under_four_bonds": 0.0}, "largest_force_left_ev_angstrom": 0.044, "quench_ps": 13.8, "structure_from_learned_potential": {"lattice_angstrom": [[11.347, 0.0, 0.0], [0.0, 11.347, 0.0], [0.0, 0.0, 30.582]], "sites_fractional": [["Al", 0.0185, 0.9666, 0.476], ["Ga", 0.2908, 0.2776, 0.4667], ["Al", 0.9737, 0.4753, 0.4637], ["Ga", 0.2666, 0.7446, 0.455], ["Al", 0.4752, 0.9615, 0.471], ["Ga", 0.7702, 0.2451, 0.4579], ["Al", 0.5124, 0.4992, 0.4541], ["Ga", 0.7303, 0.7235, 0.4593], ["As", 0.1324, 0.3764, 0.4221], ["As", 0.3774, 0.1163, 0.4224], ["As", 0.1269, 0.8689, 0.4173], ["As", 0.384, 0.6193, 0.4095], ["As", 0.6301, 0.3597, 0.4141], ["As", 0.8975, 0.1096, 0.4208], ["As", 0.6197, 0.8716, 0.419], ["As", 0.877, 0.6195, 0.4167], ["Al", 0.0035, 0.2487, 0.3734], ["Ga", 0.2485, 0.0032, 0.3725], ["Al", 0.9989, 0.7492, 0.371], ["Ga", 0.2467, 0.4976, 0.3701], ["Al", 0.4952, 0.2409, 0.3714], ["Ga", 0.7538, 0.9998, 0.3743], ["Al", 0.5045, 0.7535, 0.3687], ["Ga", 0.7493, 0.4961, 0.3701], ["As", 0.1246, 0.125, 0.3247], ["As", 0.3754, 0.375, 0.3247], ["As", 0.1246, 0.625, 0.3247], ["As", 0.3754, 0.875, 0.3247], ["As", 0.6246, 0.125, 0.3247], ["As", 0.8754, 0.375, 0.3247], ["As", 0.6246, 0.625, 0.3247], ["As", 0.8754, 0.875, 0.3247], ["Al", 0.0, 0.0, 0.2783], ["Ga", 0.25, 0.25, 0.2783], ["Al", 0.0, 0.5, 0.2783], ["Ga", 0.25, 0.75, 0.2783], ["Al", 0.5, 0.0, 0.2783], ["Ga", 0.75, 0.25, 0.2783], ["Al", 0.5, 0.5, 0.2783], ["Ga", 0.75, 0.75, 0.2783], ["As", 0.1246, 0.375, 0.2319], ["As", 0.3754, 0.125, 0.2319], ["As", 0.1246, 0.875, 0.2319], ["As", 0.3754, 0.625, 0.2319], ["As", 0.6246, 0.375, 0.2319], ["As", 0.8754, 0.125, 0.2319], ["As", 0.6246, 0.875, 0.2319], ["As", 0.8754, 0.625, 0.2319], ["Al", 0.0, 0.25, 0.1855], ["Ga", 0.25, 0.0, 0.1855], ["Al", 0.0, 0.75, 0.1855], ["Ga", 0.25, 0.5, 0.1855], ["Al", 0.5, 0.25, 0.1855], ["Ga", 0.75, 0.0, 0.1855], ["Al", 0.5, 0.75, 0.1855], ["Ga", 0.75, 0.5, 0.1855], ["As", 0.1246, 0.125, 0.1391], ["As", 0.3754, 0.375, 0.1391], ["As", 0.1246, 0.625, 0.1391], ["As", 0.3754, 0.875, 0.1391], ["As", 0.6246, 0.125, 0.1391], ["As", 0.8754, 0.375, 0.1391], ["As", 0.6246, 0.625, 0.1391], ["As", 0.8754, 0.875, 0.1391], ["Al", 0.9955, 0.0044, 0.0915], ["Ga", 0.2521, 0.2466, 0.0931], ["Al", 0.0032, 0.5009, 0.0926], ["Ga", 0.2456, 0.7573, 0.0915], ["Al", 0.4966, 0.0009, 0.0879], ["Ga", 0.749, 0.2497, 0.0919], ["Al", 0.5015, 0.5, 0.0923], ["Ga", 0.7458, 0.757, 0.0929], ["As", 0.1202, 0.367, 0.0467], ["As", 0.3825, 0.1464, 0.0429], ["As", 0.118, 0.8839, 0.0425], ["As", 0.3769, 0.6307, 0.0473], ["As", 0.622, 0.3702, 0.0444], ["As", 0.8749, 0.1329, 0.0429], ["As", 0.6209, 0.8622, 0.0404], ["As", 0.8882, 0.6431, 0.0491], ["Al", 0.9962, 0.2588, 0.9916], ["Ga", 0.2167, 0.0532, 0.0066], ["Al", 0.9789, 0.778, 0.9927], ["Ga", 0.2731, 0.475, 0.0087], ["Al", 0.5253, 0.2944, 0.9737], ["Ga", 0.7627, 0.9876, 1.0], ["Al", 0.4706, 0.7401, 0.9868], ["Ga", 0.7539, 0.5144, 0.0142], ["O", 0.1484, 0.5327, 0.6933], ["O", 0.1318, 0.1394, 0.7929], ["O", 0.4545, 0.8815, 0.9677], ["O", 0.7288, 0.5466, 0.8626], ["O", 0.3759, 0.105, 0.7819], ["Hf", 0.9218, 0.1953, 0.84], ["O", 0.27, 0.6358, 0.761], ["O", 0.1044, 0.3157, 0.6498], ["O", 0.4339, 0.575, 0.8598], ["O", 0.7456, 0.2228, 0.5209], ["O", 0.7791, 0.8481, 0.6406], ["Hf", 0.1605, 0.2693, 0.5846], ["O", 0.5182, 0.0834, 0.8679], ["Hf", 0.9194, 0.279, 0.6537], ["O", 0.1625, 0.9898, 0.7221], ["O", 0.3719, 0.4577, 0.6917], ["Hf", 0.4213, 0.004, 0.9273], ["O", 0.3492, 0.0601, 0.6628], ["O", 0.5793, 0.12, 0.5892], ["Hf", 0.8834, 0.9449, 0.9082], ["O", 0.0786, 0.9336, 0.8931], ["O", 0.8276, 0.268, 0.7139], ["O", 0.7012, 0.0191, 0.7508], ["Hf", 0.8595, 0.4213, 0.7495], ["Al", 0.1064, 0.6048, 0.7504], ["O", 0.9583, 0.1072, 0.8986], ["Hf", 0.1139, 0.5886, 0.5568], ["O", 0.7456, 0.9851, 0.5609], ["O", 0.022, 0.7054, 0.9477], ["O", 0.9086, 0.3418, 0.957], ["O", 0.5143, 0.6602, 0.7239], ["O", 0.5577, 0.3258, 0.8481], ["O", 0.7895, 0.3404, 0.6117], ["Hf", 0.3495, 0.4901, 0.9196], ["O", 0.7319, 0.7363, 0.7184], ["Al", 0.2352, 0.3818, 0.6796], ["O", 0.9365, 0.6938, 0.6699], ["Al", 0.8356, 0.8701, 0.5384], ["O", 0.0179, 0.5561, 0.6073], ["O", 0.2232, 0.9004, 0.8101], ["O", 0.9507, 0.5167, 0.8875], ["Al", 0.9264, 0.8137, 0.633], ["Hf", 0.3541, 0.6354, 0.7006], ["O", 0.952, 0.8413, 0.5765], ["O", 0.0603, 0.8905, 0.6478], ["O", 0.3983, 0.8559, 0.8797], ["O", 0.4445, 0.651, 0.9399], ["O", 0.5581, 0.0583, 0.4997], ["Hf", 0.381, 0.4219, 0.5476], ["Al", 0.256, 0.2108, 0.7732], ["O", 0.0845, 0.6987, 0.8528], ["Hf", 0.8534, 0.0838, 0.7154], ["O", 0.4614, 0.4707, 0.7771], ["O", 0.4934, 0.8891, 0.7133], ["Hf", 0.1316, 0.9204, 0.5826], ["Hf", 0.1362, 0.1064, 0.9068], ["O", 0.4408, 0.696, 0.6465], ["O", 0.4129, 0.4028, 0.4829], ["O", 0.1039, 0.1604, 0.97], ["Hf", 0.8306, 0.9486, 0.7971], ["O", 0.1759, 0.7455, 0.5771], ["O", 0.5667, 0.3183, 0.6612], ["O", 0.6615, 0.6236, 0.6072], ["O", 0.2205, 0.4546, 0.5747], ["O", 0.741, 0.0397, 0.9388], ["Al", 0.0093, 0.5561, 0.6633], ["O", 0.7419, 0.5443, 0.9569], ["O", 0.5888, 0.6621, 0.8094], ["Hf", 0.4735, 0.1937, 0.6345], ["O", 0.8864, 0.8944, 0.9725], ["Hf", 0.6239, 0.7073, 0.6635], ["Hf", 0.4086, 0.2371, 0.8517], ["Al", 0.1057, 0.846, 0.8458], ["Al", 0.7275, 0.7103, 0.8555], ["Al", 0.4803, 0.7185, 0.8887], ["O", 0.872, 0.365, 0.4774], ["O", 0.3197, 0.9015, 0.5906], ["O", 0.0781, 0.2669, 0.8678], ["Al", 0.8963, 0.7393, 0.7257], ["O", 0.9337, 0.3582, 0.8049], ["O", 0.7884, 0.2707, 0.8717], ["O", 0.5154, 0.1489, 0.9485], ["O", 0.7593, 0.7914, 0.8031], ["O", 0.2662, 0.7904, 0.683], ["O", 0.5661, 0.8666, 0.6303], ["Al", 0.6551, 0.101, 0.5385], ["O", 0.5225, 0.9217, 0.7933], ["O", 0.3034, 0.3253, 0.8076], ["O", 0.3517, 0.3174, 0.9012], ["O", 0.6904, 0.4419, 0.7661], ["O", 0.3638, 0.857, 0.488], ["O", 0.5309, 0.2389, 0.7395], ["O", 0.6396, 0.5181, 0.6771], ["Al", 0.1305, 0.851, 0.6981], ["Hf", 0.3828, 0.9645, 0.828], ["Hf", 0.6613, 0.1624, 0.9011], ["O", 0.2249, 0.4926, 0.8671], ["O", 0.9216, 0.4402, 0.6831], ["O", 0.7047, 0.4717, 0.5502], ["Hf", 0.3102, 0.5137, 0.8085], ["O", 0.6084, 0.604, 0.4774], ["O", 0.5268, 0.7941, 0.5448], ["Hf", 0.8443, 0.3668, 0.5446], ["O", 0.2962, 0.0876, 0.8698], ["O", 0.2368, 0.2581, 0.7182], ["O", 0.8132, 0.1081, 0.6505], ["O", 0.9352, 0.588, 0.7494], ["Hf", 0.4043, 0.8866, 0.654], ["O", 0.1054, 0.9803, 0.5229], ["O", 0.6492, 0.3178, 0.9357], ["O", 0.792, 0.0286, 0.8541], ["O", 0.989, 0.5148, 0.5188], ["O", 0.4151, 0.405, 0.9756], ["O", 0.8948, 0.9084, 0.7301], ["O", 0.2667, 0.2707, 0.5289], ["O", 0.1301, 0.4895, 0.7896], ["O", 0.7591, 0.7399, 0.5207], ["O", 0.8864, 0.9046, 0.4872], ["Hf", 0.6182, 0.6483, 0.5437], ["Hf", 0.5322, 0.0603, 0.7388], ["Hf", 0.182, 0.1302, 0.6739], ["O", 0.2592, 0.0233, 0.948], ["Hf", 0.6879, 0.9971, 0.6263], ["O", 0.437, 0.5879, 0.5504], ["Hf", 0.3566, 0.764, 0.5472], ["O", 0.3038, 0.2743, 0.6333], ["O", 0.066, 0.7545, 0.7359], ["O", 0.574, 0.0798, 0.6725], ["O", 0.9885, 0.2878, 0.5753], ["O", 0.0082, 0.1394, 0.6878], ["Al", 0.1221, 0.9934, 0.7785], ["Hf", 0.0667, 0.4354, 0.8489], ["O", 0.8933, 0.1185, 0.7807], ["Hf", 0.6016, 0.7789, 0.7632], ["Hf", 0.5442, 0.4054, 0.7214], ["Al", 0.984, 0.6716, 0.8956], ["O", 0.0055, 0.9215, 0.8088], ["O", 0.2169, 0.5225, 0.9555], ["O", 0.2366, 0.6596, 0.5059], ["O", 0.15, 0.0993, 0.6069], ["Hf", 0.7997, 0.4255, 0.917], ["O", 0.864, 0.7751, 0.8812], ["O", 0.621, 0.7705, 0.888], ["Hf", 0.6436, 0.4368, 0.6174], ["Hf", 0.5978, 0.4877, 0.8234], ["O", 0.5016, 0.3529, 0.5847]]}, "structure_after_r2scan": {"lattice_angstrom": [[11.347, 0.0, 0.0], [0.0, 11.347, 0.0], [0.0, 0.0, 30.582]], "sites_fractional": [["Al", 0.0125, 0.9751, 0.4762], ["Ga", 0.2835, 0.2821, 0.4675], ["Al", 0.9674, 0.48, 0.4645], ["Ga", 0.2627, 0.7451, 0.4563], ["Al", 0.4688, 0.9664, 0.47], ["Ga", 0.7653, 0.2483, 0.4584], ["Al", 0.5097, 0.5039, 0.4554], ["Ga", 0.7261, 0.7292, 0.4619], ["As", 0.1281, 0.3807, 0.423], ["As", 0.371, 0.1208, 0.423], ["As", 0.1231, 0.8698, 0.419], ["As", 0.3811, 0.6227, 0.4106], ["As", 0.6268, 0.3634, 0.4151], ["As", 0.895, 0.1138, 0.4216], ["As", 0.6178, 0.875, 0.42], ["As", 0.8714, 0.6245, 0.4181], ["Al", 0.0034, 0.2504, 0.3732], ["Ga", 0.2466, 0.0014, 0.3725], ["Al", 0.9982, 0.7492, 0.3713], ["Ga", 0.2467, 0.4983, 0.3702], ["Al", 0.4943, 0.2418, 0.3716], ["Ga", 0.7534, 0.0003, 0.3741], ["Al", 0.5048, 0.7541, 0.3691], ["Ga", 0.7489, 0.4974, 0.3703], ["As", 0.1246, 0.125, 0.3247], ["As", 0.3754, 0.375, 0.3247], ["As", 0.1246, 0.625, 0.3247], ["As", 0.3754, 0.875, 0.3247], ["As", 0.6246, 0.125, 0.3247], ["As", 0.8754, 0.375, 0.3247], ["As", 0.6246, 0.625, 0.3247], ["As", 0.8754, 0.875, 0.3247], ["Al", 0.0, 0.0, 0.2783], ["Ga", 0.25, 0.25, 0.2783], ["Al", 0.0, 0.5, 0.2783], ["Ga", 0.25, 0.75, 0.2783], ["Al", 0.5, 0.0, 0.2783], ["Ga", 0.75, 0.25, 0.2783], ["Al", 0.5, 0.5, 0.2783], ["Ga", 0.75, 0.75, 0.2783], ["As", 0.1246, 0.375, 0.2319], ["As", 0.3754, 0.125, 0.2319], ["As", 0.1246, 0.875, 0.2319], ["As", 0.3754, 0.625, 0.2319], ["As", 0.6246, 0.375, 0.2319], ["As", 0.8754, 0.125, 0.2319], ["As", 0.6246, 0.875, 0.2319], ["As", 0.8754, 0.625, 0.2319], ["Al", 0.0, 0.25, 0.1855], ["Ga", 0.25, 0.0, 0.1855], ["Al", 0.0, 0.75, 0.1855], ["Ga", 0.25, 0.5, 0.1855], ["Al", 0.5, 0.25, 0.1855], ["Ga", 0.75, 0.0, 0.1855], ["Al", 0.5, 0.75, 0.1855], ["Ga", 0.75, 0.5, 0.1855], ["As", 0.1246, 0.125, 0.1391], ["As", 0.3754, 0.375, 0.1391], ["As", 0.1246, 0.625, 0.1391], ["As", 0.3754, 0.875, 0.1391], ["As", 0.6246, 0.125, 0.1391], ["As", 0.8754, 0.375, 0.1391], ["As", 0.6246, 0.625, 0.1391], ["As", 0.8754, 0.875, 0.1391], ["Al", 0.9996, 0.0045, 0.0915], ["Ga", 0.2524, 0.2435, 0.093], ["Al", 0.0022, 0.5027, 0.0925], ["Ga", 0.2472, 0.7512, 0.0932], ["Al", 0.5011, 0.0005, 0.0896], ["Ga", 0.7473, 0.2503, 0.0926], ["Al", 0.5044, 0.4985, 0.0915], ["Ga", 0.7444, 0.7529, 0.091], ["As", 0.1187, 0.3661, 0.0477], ["As", 0.3921, 0.1444, 0.0453], ["As", 0.1226, 0.8754, 0.0444], ["As", 0.3769, 0.63, 0.0478], ["As", 0.624, 0.3689, 0.0438], ["As", 0.8771, 0.1363, 0.045], ["As", 0.6159, 0.8651, 0.0381], ["As", 0.8841, 0.6382, 0.0472], ["Al", 0.974, 0.2828, 0.9941], ["Ga", 0.2705, 0.9992, 0.0104], ["Al", 0.9753, 0.782, 0.9951], ["Ga", 0.2704, 0.4746, 0.0102], ["Al", 0.5191, 0.2922, 0.9753], ["Ga", 0.7642, 0.9941, 0.0027], ["Al", 0.4488, 0.7563, 0.9881], ["Ga", 0.7687, 0.4945, 0.0079], ["O", 0.1279, 0.5469, 0.6946], ["O", 0.1041, 0.1487, 0.7991], ["O", 0.3931, 0.8991, 0.9758], ["O", 0.7115, 0.5618, 0.8616], ["O", 0.3518, 0.1149, 0.7838], ["Hf", 0.921, 0.218, 0.8344], ["O", 0.2594, 0.6472, 0.7616], ["O", 0.0799, 0.3283, 0.6509], ["O", 0.4195, 0.5813, 0.8617], ["O", 0.7357, 0.2267, 0.5219], ["O", 0.8182, 0.9444, 0.6592], ["Hf", 0.1418, 0.2842, 0.5845], ["O", 0.5052, 0.0983, 0.8682], ["Hf", 0.8942, 0.2956, 0.6589], ["O", 0.1408, 0.0069, 0.7284], ["O", 0.3498, 0.4645, 0.6931], ["Hf", 0.3978, 0.0217, 0.9266], ["O", 0.3201, 0.0606, 0.6643], ["O", 0.5664, 0.1316, 0.5901], ["Hf", 0.8773, 0.9548, 0.9096], ["O", 0.067, 0.9371, 0.9007], ["O", 0.8361, 0.2824, 0.7216], ["O", 0.6806, 0.0213, 0.7509], ["Hf", 0.8416, 0.4428, 0.7497], ["Al", 0.0941, 0.6195, 0.7504], ["O", 0.951, 0.1077, 0.8849], ["Hf", 0.1027, 0.6006, 0.5571], ["O", 0.7361, 0.995, 0.5657], ["O", 0.0172, 0.7039, 0.9515], ["O", 0.869, 0.3815, 0.9716], ["O", 0.4989, 0.663, 0.7243], ["O", 0.5429, 0.3476, 0.8466], ["O", 0.7777, 0.355, 0.6122], ["Hf", 0.3398, 0.4943, 0.921], ["O", 0.7168, 0.7455, 0.7188], ["Al", 0.2119, 0.389, 0.6809], ["O", 0.9189, 0.7208, 0.6697], ["Al", 0.8282, 0.8826, 0.5415], ["O", 0.0083, 0.5748, 0.6084], ["O", 0.197, 0.9101, 0.8144], ["O", 0.9302, 0.5246, 0.8923], ["Al", 0.9292, 0.8538, 0.6392], ["Hf", 0.3371, 0.6449, 0.7011], ["O", 0.9414, 0.8647, 0.5822], ["O", 0.0722, 0.9115, 0.6508], ["O", 0.3853, 0.8688, 0.8817], ["O", 0.4242, 0.6681, 0.9409], ["O", 0.5499, 0.0564, 0.502], ["Hf", 0.3653, 0.4331, 0.5465], ["Al", 0.2281, 0.2178, 0.7752], ["O", 0.0646, 0.7026, 0.8568], ["Hf", 0.8384, 0.078, 0.7134], ["O", 0.4421, 0.4762, 0.7768], ["O", 0.4756, 0.893, 0.7173], ["Hf", 0.1307, 0.9348, 0.5824], ["Hf", 0.1188, 0.1292, 0.9069], ["O", 0.4296, 0.7073, 0.647], ["O", 0.4066, 0.4081, 0.4833], ["O", 0.055, 0.2036, 0.9572], ["Hf", 0.8036, 0.9588, 0.8016], ["O", 0.1682, 0.7589, 0.5766], ["O", 0.5417, 0.317, 0.6619], ["O", 0.6502, 0.6214, 0.61], ["O", 0.2077, 0.466, 0.5763], ["O", 0.747, 0.0563, 0.9435], ["Al", 0.989, 0.5778, 0.6637], ["O", 0.7123, 0.5519, 0.9551], ["O", 0.5469, 0.6799, 0.8091], ["Hf", 0.4469, 0.2, 0.6328], ["O", 0.8855, 0.9004, 0.9748], ["Hf", 0.6046, 0.6951, 0.6676], ["Hf", 0.4016, 0.2491, 0.8493], ["Al", 0.0852, 0.8528, 0.8519], ["Al", 0.717, 0.7248, 0.8609], ["Al", 0.4633, 0.7269, 0.8887], ["O", 0.8636, 0.3712, 0.478], ["O", 0.3181, 0.9108, 0.5923], ["O", 0.0639, 0.2932, 0.8677], ["Al", 0.883, 0.7549, 0.7272], ["O", 0.9181, 0.3848, 0.8054], ["O", 0.7819, 0.2727, 0.8722], ["O", 0.5108, 0.1437, 0.9507], ["O", 0.736, 0.7963, 0.8071], ["O", 0.2679, 0.8091, 0.6865], ["O", 0.589, 0.8653, 0.6397], ["Al", 0.6445, 0.1064, 0.5399], ["O", 0.503, 0.9356, 0.7952], ["O", 0.2833, 0.3336, 0.8076], ["O", 0.3422, 0.3229, 0.8996], ["O", 0.6711, 0.4574, 0.7652], ["O", 0.3628, 0.8577, 0.4892], ["O", 0.5198, 0.2422, 0.7422], ["O", 0.6218, 0.5113, 0.6782], ["Al", 0.1339, 0.8684, 0.7019], ["Hf", 0.3592, 0.973, 0.8289], ["Hf", 0.6578, 0.1591, 0.9011], ["O", 0.2126, 0.503, 0.8687], ["O", 0.8955, 0.4652, 0.6833], ["O", 0.6827, 0.4731, 0.5507], ["Hf", 0.2942, 0.5217, 0.8093], ["O", 0.6022, 0.6116, 0.48], ["O", 0.5203, 0.8005, 0.553], ["Hf", 0.8298, 0.3739, 0.544], ["O", 0.2867, 0.0953, 0.8724], ["O", 0.2052, 0.2655, 0.7204], ["O", 0.7609, 0.1572, 0.6597], ["O", 0.9228, 0.6084, 0.7508], ["Hf", 0.4085, 0.8991, 0.6548], ["O", 0.1032, 0.9875, 0.5226], ["O", 0.6369, 0.3177, 0.935], ["O", 0.756, 0.0194, 0.8606], ["O", 0.9787, 0.5246, 0.5194], ["O", 0.4098, 0.405, 0.9756], ["O", 0.8837, 0.9126, 0.7396], ["O", 0.2522, 0.281, 0.5297], ["O", 0.1158, 0.5076, 0.7908], ["O", 0.7521, 0.7505, 0.5247], ["O", 0.8814, 0.916, 0.4911], ["Hf", 0.6113, 0.655, 0.546], ["Hf", 0.5114, 0.0647, 0.741], ["Hf", 0.1594, 0.137, 0.6732], ["O", 0.2442, 0.0618, 0.9525], ["Hf", 0.6762, 0.0193, 0.63], ["O", 0.4302, 0.5949, 0.5522], ["Hf", 0.3512, 0.7706, 0.5485], ["O", 0.2805, 0.2812, 0.6374], ["O", 0.0604, 0.7686, 0.7355], ["O", 0.5336, 0.0732, 0.6711], ["O", 0.9746, 0.2983, 0.5714], ["O", 0.9821, 0.1388, 0.682], ["Al", 0.0887, 0.0005, 0.7836], ["Hf", 0.0505, 0.461, 0.8506], ["O", 0.8733, 0.1199, 0.7816], ["Hf", 0.5827, 0.7914, 0.7639], ["Hf", 0.5232, 0.4075, 0.7221], ["Al", 0.9677, 0.6769, 0.9009], ["O", 0.9786, 0.9276, 0.8175], ["O", 0.2086, 0.5213, 0.9577], ["O", 0.2317, 0.6593, 0.5076], ["O", 0.1373, 0.1134, 0.6053], ["Hf", 0.7726, 0.4371, 0.9156], ["O", 0.8503, 0.7818, 0.8871], ["O", 0.6041, 0.7775, 0.8916], ["Hf", 0.6241, 0.4363, 0.6165], ["Hf", 0.5787, 0.5073, 0.8217], ["O", 0.4765, 0.3562, 0.5857]]}, "definitions": "The barrier for holes is the channel's valence edge less the insulator's, and that for electrons is the insulator's conduction edge less the channel's. By our own rule, the glass's valence edge passes over one filled level for every 20 anions, which in oxides usually puts it 0.2 to 0.7 eV under the highest, and with nitrogen can put it further. Its conduction edge passes over up to as many empty levels that are spread over fewer than ten atoms.", "run_times": ["r²SCAN and HSE06 on the channel's crystal in our DFT code (8 atoms): 41 s on 16 vCPUs (AMD EPYC).", "melt, quench and vibrations of the glass with PET-MAD, 6 runs (114 atoms): 2,317 to 2,909 s each on 4 vCPUs (AMD EPYC).", "r²SCAN relaxation of the glass in our DFT code, 6 runs (114 atoms): 196 to 564 s each on 16 vCPUs (AMD EPYC, Intel Xeon).", "levels of the glass in our DFT code, once with HSE06 and twice with dielectric-dependent PBE0, 6 runs (114 atoms): 466 to 752 s each on 16 vCPUs (AMD EPYC).", "melt and quench of the insulator on the channel with PET-MAD, 10 runs (234 atoms): 655 to 1,083 s each on 16 vCPUs (AMD EPYC, Intel Xeon).", "r²SCAN relaxation of the stack in our DFT code, 10 runs (234 atoms): 246 to 493 s each on 16 vCPUs (AMD EPYC, Intel Xeon)."]}